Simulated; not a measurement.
{"formula": "Rb2LiSrCl5", "space_group": "Cmc2_1", "property": "refractive index and optical absorption", "method": {"name": "r²SCAN+rVV10 by independent particles, moved to HSE06's gap, without excitons, local fields, phonons or spin–orbit coupling", "program": "dft", "known_error": "In our tests on 54 crystals with direct gaps over 1.2 eV, it missed the refractive index measured below the gap by 3% on average, while Abbe numbers were about a quarter too high, and absorption near the edge was often only half the measured."}, "notes": ["The onsets rest on HSE06's gap, which is too narrow in such halides, and leave out excitons, which lower a real edge and so take back part of that error. In our tests on five, that gap lay from 1.5 eV under the measured edge of absorption to 0.3 above it.", "The remaining notes are on the crystal's structure and ground state.", "The gap of a halide in r²SCAN+rVV10 is typically 25 to 35% too narrow, by our tests."], "values": {"refractive_index_at_long_wavelengths": 1.61, "electronic_permittivity": 2.59, "refractive_index_at_589_nm": 1.63, "refractive_index_at_589_nm_by_polarisation": {"along a": 1.63, "along b": 1.63, "along c": 1.62}, "birefringence_at_long_wavelengths": 0.014, "birefringence_at_589_nm": 0.014, "abbe_number": 50, "onset_of_direct_absorption_at_1_per_μm_eV": 6.56, "onset_above_band_gap_eV": 0.08, "onset_of_direct_absorption_at_10_per_μm_eV": 7.53, "direct_absorption_at_589_nm_per_μm": 0, "efficiency_of_an_ideal_solar_cell_0.5_μm_thick_by_direct_absorption_percent": 0.0}, "structure": {"cell": {"a": 4.343, "b": 18.094, "c": 13.308}, "sites": [["Rb", "4a", 0, 0.1053, 0], ["Rb", "4a", 0, 0.1291, 0.3525], ["Li", "4a", 0, 0.4597, 0.2575], ["Sr", "4a", 0, 0.195, 0.6589], ["Cl", "4a", 0, 0.0359, 0.6788], ["Cl", "4a", 0, 0.2929, 0.0163], ["Cl", "4a", 0, 0.321, 0.3038], ["Cl", "4a", 0, 0.3502, 0.6747], ["Cl", "4a", 0, 0.4915, 0.9144]], "relaxed_in": "r²SCAN+rVV10", "starting_structure": "a calculated one from the Alexandria database"}, "ground_state": {"method": "r²SCAN+rVV10", "program": "dft", "energy_above_hull_meV_per_atom": 30, "magnetic_order": "none"}, "notes_on_the_results": {"notes": ["Every transition is moved up by 0.78 eV, which makes the least direct gap 6.48 eV, as in HSE06. That is also its band gap.", "The transition across r²SCAN+rVV10's least direct gap, at Γ, is weak: its Kane energy 2|p|²/m is 0.81 eV, as a mean over polarisations (2.4 along a, 0.00 along b and 0.00 along c). The first transition at that point whose mean Kane energy is 1 eV or more lies 0.07 eV higher.", "The polarisations' onsets lie close together: their spread, from where one reaches 1 per μm to where all do, is 0.06 eV.", "Up to 13 eV, the mean ε₂, smoothed by 0.1 eV, has a peak of 3.6 at 9.6 eV."]}, "run_times": {"this_property": ["HSE06 single point with band energies (18 atoms, 10 k-points, bands at 4 k-points): 29 s on 16 vCPUs (Intel Xeon).", "r²SCAN+rVV10 single point with independent-particle optics (18 atoms, 40 k-points, 20-point k-mesh for the optics, 176 bands, k·p interpolation between the k-points): 2.5 min on 4 vCPUs (Intel Xeon).", "r²SCAN+rVV10 single point with independent-particle optics (18 atoms, 40 k-points, 1 k-point for the optics, 67 empty bands): 1.9 min on 4 vCPUs (Intel Xeon).", "Together these used 25 vCPU-minutes."]}}